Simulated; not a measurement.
{"formula": "C16H11BrCl2O2", "space_group": "P-1", "property": "electric field gradients and quadrupole couplings", "method": {"name": "r²SCAN+rVV10", "program": "dft", "known_error": "In our tests on 74 crystals, 83 quadrupole couplings of various elements lay typically 10% from the measured ones, and within 25% four times in five, though small ones can be far off."}, "notes": ["The gradients are for atoms at rest. Vzz is the tensor's principal value of largest size. A coupling is the size of eQVzz/h, for the isotope's tabulated quadrupole moment Q (Stone, IAEA, INDC(NDS)-0833, 2021). A site's number counts its element's sites in the structure's order.", "Our tests had no ²H. Where water or a CH₃, NH₃ or NH₄ group turns, a measured coupling is an average, and can be far smaller.", "The remaining notes are on the crystal's structure and ground state.", "In a crystal of molecules, the gap in r²SCAN+rVV10 was typically 35 to 45% narrower than by G₀W₀ in our tests."], "caution": "Some of these results are doubtful; see the notes after them.", "values": {"sites": {"C1": {"Vzz_1e21_V_per_m2": 3.18, "asymmetry": 0.17}, "C2": {"Vzz_1e21_V_per_m2": 4.33, "asymmetry": 0.18}, "C3": {"Vzz_1e21_V_per_m2": 2.39, "asymmetry": 0.26}, "C4": {"Vzz_1e21_V_per_m2": 1.8, "asymmetry": 0.38}, "C5": {"Vzz_1e21_V_per_m2": 2.65, "asymmetry": 0.5}, "C6": {"Vzz_1e21_V_per_m2": -3.62, "asymmetry": 0.55}, "C7": {"Vzz_1e21_V_per_m2": -3.33, "asymmetry": 0.66}, "C8": {"Vzz_1e21_V_per_m2": 4.04, "asymmetry": 0.33}, "C9": {"Vzz_1e21_V_per_m2": 2.05, "asymmetry": 0.33}, "C10": {"Vzz_1e21_V_per_m2": 2.18, "asymmetry": 0.11}, "C11": {"Vzz_1e21_V_per_m2": 1.97, "asymmetry": 0.31}, "C12": {"Vzz_1e21_V_per_m2": -3.13, "asymmetry": 0.93}, "C13": {"Vzz_1e21_V_per_m2": 4.64, "asymmetry": 0.09}, "C14": {"Vzz_1e21_V_per_m2": -3.44, "asymmetry": 0.11}, "C15": {"Vzz_1e21_V_per_m2": 2.65, "asymmetry": 0.22}, "C16": {"Vzz_1e21_V_per_m2": 2.54, "asymmetry": 0.16}, "H1": {"Vzz_1e21_V_per_m2": 2.83, "asymmetry": 0.06, "isotope": "2H", "quadrupole_coupling_size_MHz": 0.196, "highest_NQR_line_MHz": 0.15}, "H2": {"Vzz_1e21_V_per_m2": 2.87, "asymmetry": 0.07, "isotope": "2H", "quadrupole_coupling_size_MHz": 0.198, "highest_NQR_line_MHz": 0.152}, "H3": {"Vzz_1e21_V_per_m2": 2.69, "asymmetry": 0.07, "isotope": "2H", "quadrupole_coupling_size_MHz": 0.186, "highest_NQR_line_MHz": 0.143}, "H4": {"Vzz_1e21_V_per_m2": 2.59, "asymmetry": 0.09, "isotope": "2H", "quadrupole_coupling_size_MHz": 0.179, "highest_NQR_line_MHz": 0.138}, "H5": {"Vzz_1e21_V_per_m2": 2.85, "asymmetry": 0.1, "isotope": "2H", "quadrupole_coupling_size_MHz": 0.197, "highest_NQR_line_MHz": 0.153}, "H6": {"Vzz_1e21_V_per_m2": 2.77, "asymmetry": 0.06, "isotope": "2H", "quadrupole_coupling_size_MHz": 0.191, "highest_NQR_line_MHz": 0.146}, "H7": {"Vzz_1e21_V_per_m2": 2.77, "asymmetry": 0.08, "isotope": "2H", "quadrupole_coupling_size_MHz": 0.192, "highest_NQR_line_MHz": 0.148}, "H8": {"Vzz_1e21_V_per_m2": 2.77, "asymmetry": 0.1, "isotope": "2H", "quadrupole_coupling_size_MHz": 0.191, "highest_NQR_line_MHz": 0.148}, "H9": {"Vzz_1e21_V_per_m2": 2.88, "asymmetry": 0.07, "isotope": "2H", "quadrupole_coupling_size_MHz": 0.199, "highest_NQR_line_MHz": 0.153}, "H10": {"Vzz_1e21_V_per_m2": 2.68, "asymmetry": 0.09, "isotope": "2H", "quadrupole_coupling_size_MHz": 0.185, "highest_NQR_line_MHz": 0.143}, "H11": {"Vzz_1e21_V_per_m2": 2.9, "asymmetry": 0.06, "isotope": "2H", "quadrupole_coupling_size_MHz": 0.2, "highest_NQR_line_MHz": 0.153}, "O1": {"Vzz_1e21_V_per_m2": -18.1, "asymmetry": 0.23, "isotope": "17O", "quadrupole_coupling_size_MHz": 11.2, "highest_NQR_line_MHz": 3.32}, "O2": {"Vzz_1e21_V_per_m2": 17.3, "asymmetry": 0.72, "isotope": "17O", "quadrupole_coupling_size_MHz": 10.7, "highest_NQR_line_MHz": 2.97}, "Br": {"Vzz_1e21_V_per_m2": 75.0, "asymmetry": 0.09, "isotope": "79Br", "quadrupole_coupling_size_MHz": 560, "highest_NQR_line_MHz": 280}, "Cl1": {"Vzz_1e21_V_per_m2": 35.0, "asymmetry": 0.14, "Vzz_axis": "towards a neighbouring C", "isotope": "35Cl", "quadrupole_coupling_size_MHz": 69.2, "highest_NQR_line_MHz": 34.7}, "Cl2": {"Vzz_1e21_V_per_m2": 35.5, "asymmetry": 0.16, "Vzz_axis": "towards a neighbouring C", "isotope": "35Cl", "quadrupole_coupling_size_MHz": 70.1, "highest_NQR_line_MHz": 35.2}}}, "structure": {"cell": {"a": 7.382, "b": 7.815, "c": 12.91, "alpha": 83.46, "beta": 88.15, "gamma": 78.24}, "sites": [["C", "2i", 0.0629, 0.0154, 0.2541], ["C", "2i", 0.0731, 0.312, 0.1609], ["C", "2i", 0.097, 0.8863, 0.3379], ["C", "2i", 0.111, 0.1792, 0.2549], ["C", "2i", 0.1337, 0.2573, 0.0586], ["C", "2i", 0.1859, 0.921, 0.4239], ["C", "2i", 0.1906, 0.2113, 0.3456], ["C", "2i", 0.237, 0.0978, 0.0456], ["C", "2i", 0.2321, 0.083, 0.4298], ["C", "2i", 0.2909, 0.0282, 0.9473], ["C", "2i", 0.306, 0.14, 0.8553], ["C", "2i", 0.3292, 0.846, 0.942], ["C", "2i", 0.3593, 0.3516, 0.6704], ["C", "2i", 0.3593, 0.07, 0.7622], ["C", "2i", 0.3788, 0.7763, 0.8485], ["C", "2i", 0.3948, 0.8878, 0.7592], ["H", "2i", -0.0033, 0.9886, 0.1859], ["H", "2i", 0.0579, 0.7606, 0.3356], ["H", "2i", 0.0847, 0.3529, -0.0075], ["H", "2i", 0.2195, 0.4132, 0.6936], ["H", "2i", 0.2753, 0.2806, 0.859], ["H", "2i", 0.2828, 0.0074, 0.1141], ["H", "2i", 0.2987, 0.1087, 0.4983], ["H", "2i", 0.3889, 0.4009, 0.5907], ["H", "2i", 0.4042, 0.6354, 0.8459], ["H", "2i", 0.46, 0.3798, 0.7232], ["H", "2i", 0.4325, 0.8363, 0.6856], ["O", "2i", 0.0116, 0.5376, 0.8303], ["O", "2i", 0.3784, 0.1663, 0.6699], ["Br", "2i", 0.301, 0.6859, 0.0611], ["Cl", "2i", 0.2428, 0.757, 0.5263], ["Cl", "2i", 0.2514, 0.4119, 0.3559]], "relaxed_in": "r²SCAN+rVV10", "starting_structure": "a measured one from the Crystallography Open Database"}, "ground_state": {"method": "r²SCAN+rVV10", "program": "dft", "energy_above_hull_meV_per_atom": 262, "magnetic_order": "none"}, "notes_on_the_results": {"notes": ["By Löwdin's projections, Cl1's p orbital along the axis of Vzz holds 1.27 electrons, and the two across it 1.93 each on average; Cl2's p orbital along the axis of Vzz holds 1.27 electrons, and the two across it 1.93 each on average. These counts move charge from anions to cations, so they compare only between sites with like neighbours, and to about 0.03 electron. In our tests such counts followed large changes of a gradient, but not always those of about 10%.", "Where the asymmetry is near 1, Vzz's sign and axis say little.", "The remaining notes are on the crystal's structure and ground state.", "Its volume ends 7% smaller than in the measured structure from which it began. The calculation leaves out thermal and zero-point expansion."]}, "run_times": {"this_property": ["r²SCAN+rVV10 single point with electric field gradients (64 atoms, 60 k-points): 40 s on 16 vCPUs (Intel Xeon).", "r²SCAN+rVV10 single point (64 atoms, 60 k-points): 47 s on 16 vCPUs (Intel Xeon).", "Together these used 23 vCPU-minutes."]}}